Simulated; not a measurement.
{"formula": "PdBi", "space_group": "P6_3/mmc", "property": "electric field gradients and quadrupole couplings", "method": {"name": "r²SCAN", "program": "dft", "known_error": "In our tests on 74 crystals, 83 quadrupole couplings of various elements lay typically 10% from the measured ones, and within 25% four times in five, though small ones can be far off."}, "notes": ["The gradients are for atoms at rest. Vzz is the tensor's principal value of largest size. A coupling is the size of eQVzz/h, for the isotope's tabulated quadrupole moment Q (Stone, IAEA, INDC(NDS)-0833, 2021, and for Bi arXiv:2503.19488). The gradients are calculated with harder PAW data than usual, which can change the gradients at elements other than Bi by about a tenth.", "Spin–orbit coupling is left out, which can move the gradients at and beside Bi. In our tests it moved some heavy elements' by next to nothing, and Bi's in Bi₂Se₃ by over half."], "values": {"sites": {"Pd": {"Vzz_1e21_V_per_m2": null}, "Bi": {"Vzz_1e21_V_per_m2": 6.28, "asymmetry": 0.0, "Vzz_axis": "along c", "isotope": "209Bi", "quadrupole_coupling_size_MHz": 64.1, "highest_NQR_line_MHz": 10.7}}}, "structure": {"cell": {"a": 4.265, "c": 5.747}, "sites": [["Pd", "2a", 0, 0, 0], ["Bi", "2c", "1/3", "2/3", 0.25]], "relaxed_in": "r²SCAN", "starting_structure": "a measured one from the Crystallography Open Database"}, "ground_state": {"method": "r²SCAN", "program": "dft", "energy_above_hull_meV_per_atom": 0, "magnetic_order": "none"}, "notes_on_the_results": {"notes": ["In 10²¹ V/m², Vzz comes out as −5.79 (asymmetry 0.00) at Pd. That isn't given as a value, since it's what is left of large parts that cancel, on which our codes have disagreed.", "By Löwdin's projections, Bi's p orbital along the axis of Vzz holds 1.03 electrons, and the two across it 1.06 each on average. These counts move charge from anions to cations, so they compare only between sites with like neighbours, and to about 0.03 electron. So small an imbalance says little about the gradient."]}, "run_times": {"this_property": ["r²SCAN single point with electric field gradients (4 atoms, 13,520 k-points, 800 eV cutoff): 28 s on 16 vCPUs (AMD EPYC).", "r²SCAN single point with electric field gradients (4 atoms, 5,054 k-points, 800 eV cutoff): 19 s on 4 vCPUs (AMD EPYC).", "r²SCAN single point (4 atoms, 3,072 k-points): 8 s on 4 vCPUs (AMD EPYC).", "Together these used 9.3 vCPU-minutes."]}}